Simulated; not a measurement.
{"formula": "MnRh3S4", "space_group": "P-43m", "property": "relaxed structure and formation energy", "method": {"name": "r²SCAN", "program": "dft", "known_error": "On magnetic metals in our tests, it missed measured formation enthalpies by 0.08 eV per atom and volumes by 2% on average. Its competing phases and elements may have used any of our builds. Put on one zero, their energies agreed within 0.13 meV per atom in nine of ten, but about one magnetic run in fifty ended in another state."}, "notes": ["A learned potential took the relaxation's first steps, and DFT finished it. No distortion of lower symmetry was looked for, except any that an order of spins or orbitals brings, so the crystal may be unstable against one.", "The hull is built from a list of measured and predicted phases of these elements, in the same method. Most of those were relaxed by a learned potential and then loosely by DFT, which in a few left the potential's cell as it was.", "In our tests the cohesive energies of 22 transition metals missed by 0.4 eV per atom on average, and a compound carries its elements' errors in proportion.", "The states at the Fermi level are averaged over about 0.1 eV.", "Our list of phases has no other structure of this formula, so none was compared.", "Without a U, r²SCAN can turn an insulating sulfide or selenide with moments into a metal, as r²SCAN did GaV₄S₈ in our tests, though most such metals had no gap in HSE06 either.", "r²SCAN can give a metal moments that are too large, or that the real one lacks, and can choose the wrong order."], "caution": "Some of these results are doubtful; see the notes after them.", "values": {"formation_energy_eV_per_atom": -0.426, "energy_above_hull_meV_per_atom": 284, "cohesive_energy_eV_per_atom": 4.35, "band_gap_eV": 0.0, "states_at_fermi_level_per_eV_per_atom": 0.73, "unenhanced_sommerfeld_coefficient_mJ_per_K2_per_mol_of_atoms": 1.72, "density_g_per_cm3": 5.23, "volume_Å3_per_atom": 19.52, "magnetic_order": "antiferromagnetic", "kind_of_order_is_decided_in_this_method": false, "net_moment_μB_per_formula_unit": 0.0, "dimensions_of_bonding": 3, "is_polar": false, "nearest_neighbours_Å": {"Mn–S": 2.2, "Rh–S": 2.29}, "neighbours": {"Mn": "4 S at 2.20 Å and 6 Rh at 2.69 Å [MnS₄ tetrahedron]", "Rh": "4 S at 2.29 Å and 2 Mn at 2.69 Å [RhS₄ tetrahedron, angles 103 to 113°]", "S": "1 Mn at 2.20 Å and 3 Rh at 2.29 Å"}, "shortest_distances_of_other_pairs_Å": {"Rh–Rh": 3.81}, "lowest_mixture_of_other_formulas": [{"formula": "Rh17S15", "space_group": "Pm-3m", "share_of_atoms": 0.522, "formation_energy_eV_per_atom": -0.553, "structure_is_from": "the Materials Project"}, {"formula": "MnS", "space_group": "F-43m", "share_of_atoms": 0.25, "formation_energy_eV_per_atom": -1.12, "structure_is_from": "the Materials Project"}, {"formula": "Rh3S4", "space_group": "C2/m", "share_of_atoms": 0.228, "formation_energy_eV_per_atom": -0.619, "structure_is_from": "the Materials Project"}], "energy_above_that_mixture_meV_per_atom": 284}, "structure": {"cell": {"a": 5.385}, "sites": [["Mn", "1a", 0, 0, 0], ["Rh", "3d", 0.5, 0, 0], ["S", "4e", 0.2362, 0.2362, 0.2362]], "relaxed_in": "r²SCAN", "before_relaxation": {"source": "a calculated one from the Alexandria database", "space_group": "P-43m", "cell": {"a": 5.44}, "sites": [["Mn", "1a", 0, 0, 0], ["Rh", "3d", 0.5, 0, 0], ["S", "4e", 0.2325, 0.2325, 0.2325]]}}, "notes_on_the_results": {"notes": ["In a separate calculation of its elastic constants at 0 K, a strain lowered the structure's energy, so it came out mechanically unstable. These values are for it undistorted.", "Through its 4 S, Mn shares edges with 6 Rh. Through its 4 S, Rh shares edges with 2 Mn, and corners with 8 Rh (Rh–S–Rh 112°).", "The formation energy is relative to antiferromagnetic δ-Mn (lower in r²SCAN than its usual form), fcc Rh and orthorhombic S₈.", "The MnS in the mixture lies 45 meV per atom below its usual form, which is in space group Fm-3m (COD 9008675).", "The magnetic order is undecided, since the lowest states are too close to rank with confidence.", "In its magnetic order, a distortion strains the crystal by up to 0.5%, which is averaged out in the structure that is given."]}, "run_times": {"relaxation_and_ground_state": ["The learned potential PET-OMat, first guess at the structure, which DFT may not use (8 atoms): 16 s on 4 vCPUs (AMD EPYC).", "r²SCAN single point, 19 runs: from 8 s (8 atoms, 250 k-points, light settings) to 38 s (16 atoms, 72 k-points, spin-polarised, light settings) on 4 vCPUs (AMD EPYC), summing to 5.5 min.", "r²SCAN single point, 5 runs (16 atoms, spin-polarised): from 9 s (128 k-points, light settings) to 42 s (432 k-points) on 16 vCPUs (AMD EPYC), summing to 1.8 min.", "r²SCAN relaxation, 2 runs (8 atoms, 256 k-points): 13 s (5 steps) and 26 s (spin-polarised, 6 steps) on 4 vCPUs (AMD EPYC).", "r²SCAN relaxation, 2 runs (spin-polarised): 17 s (8 atoms, 256 k-points, 8 steps) and 33 s (16 atoms, 175 k-points, 5 steps) on 16 vCPUs (AMD EPYC).", "r²SCAN single point with band energies (16 atoms, 432 k-points, bands at 93 k-points, spin-polarised): 62 s on 16 vCPUs (AMD EPYC).", "Together these used 84 vCPU-minutes."]}}